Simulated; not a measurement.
{"material": "amorphous La₄₆Si₃₀Al₂₄ oxide", "family": "silicate, aluminate and oxynitride glasses", "design": {"Al": 24, "Mg": 0, "Sr": 0, "La": 46, "Y": 0, "Sc": 0, "Ta": 0, "Ti": 0, "nitrogen": 0}, "nominal_atomic_percent": {"La": 17.36, "Si": 11.32, "Al": 9.06, "O": 62.26}, "method": "A learned potential (a NEP fitted to r²SCAN) cooled 16 melts of about 401 atoms from 3500 K at 7 K/ps in LAMMPS. Anions were kept from pairing in the melts, and any percentage of N in the name is of the anions. The densities and neighbours are the potential's, at 300 K, over the 16 that stayed amorphous. The mean coordination counts the anions around a cation, which lie within 2.4 Å of Al, 3.2 Å of La and 2.1 Å of Si. The neighbours are counted in the same way. The rest are means over small cells, which the potential quenched faster. r²SCAN in the DFT code relaxed the atoms without spin, in a cell whose volume the potential had set, and HSE06 was run on the result. A gap lies between a cell's highest filled and lowest empty levels at Γ, so tail and defect states count. The formation energy is from the elements' crystals and O₂ and N₂ molecules, with no correction. The quench is many orders of magnitude faster than any real melt's, and the glass has no hydrogen or pores, so a deposited film may be denser or lighter. This composition may crystallise or unmix when it is really melted.", "check_against_measurements": {"summary": "This method's density was compared with 56 measurements on bulk silicate, aluminate and oxynitride glasses, of which 23 were new after the potential's last refit. It was 4% low on average and 11% low at worst, in the only glass with Ta, and a change between two glasses was off by 3.7% (root mean square). Only one glass had Ti, and every one with nitrogen also had Mg, Sr, Sc, Y or La. The number density is the same quantity over the known mean mass, so it has the same errors. No deposited film was compared, and nor was any gap, formation energy or coordination number.", "properties": {"density": {"bar": "met", "least_change_taken_as_resolved": "8%"}, "number density": {"bar": "met", "least_change_taken_as_resolved": "8%"}}}, "density_g_per_cm3": {"mean": 4.52, "standard_error": 0.008}, "atoms_per_nm3": {"mean": 68.542, "standard_error": 0.134}, "mean_coordination": {"mean": 5.497, "standard_error": 0.013}, "formation_energy_ev_per_atom": {"mean": -3.368, "standard_error": 0.006}, "r2scan_gap_ev": {"mean": 4.415, "standard_error": 0.05}, "hse06_gap_ev": {"mean": 5.561, "standard_error": 0.059}, "each_glass_density_g_per_cm3": [4.472, 4.584, 4.53, 4.575, 4.506, 4.523, 4.473, 4.547, 4.483, 4.533, 4.507, 4.489, 4.545, 4.511, 4.507, 4.535], "neighbours": {"Al": {"O": {"number": 4.12, "distance_angstrom": 1.781}}, "La": {"O": {"number": 7.188, "distance_angstrom": 2.573}}, "Si": {"O": {"number": 4.0, "distance_angstrom": 1.637}}}, "small_cells": {"asked": 6, "relaxed": 6, "with_hse06": 6, "whose_relaxation_ended_early": 0, "with_crystalline_order": 0}, "run_times": ["a learned potential's quench at 7 K/ps in LAMMPS, 4 melts to a run, 4 runs (400 to 403 atoms): 3,767 to 4,272 s each on 4 vCPUs (AMD EPYC).", "a learned potential's quench of 6 small cells in LAMMPS (82 atoms): 249 s on 4 vCPUs (AMD EPYC).", "r²SCAN relaxation, 6 runs (77 to 82 atoms): 39 to 71 s each on 16 vCPUs (AMD EPYC, Intel Xeon).", "r²SCAN single point, 6 runs (77 to 82 atoms): 8 to 17 s each on 16 vCPUs (AMD EPYC, Intel Xeon).", "HSE06 single point, 6 runs (77 to 82 atoms): 15 to 27 s each on 16 vCPUs (AMD EPYC, Intel Xeon)."]}